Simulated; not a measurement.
{"formula": "Cs2RbIF6", "space_group": "P-1", "property": "electric field gradients and quadrupole couplings", "method": {"name": "r²SCAN", "program": "dft", "known_error": "In our tests on 74 crystals, 83 quadrupole couplings of various elements lay typically 10% from the measured ones, and within 25% four times in five, though small ones can be far off."}, "notes": ["The gradients are for atoms at rest. Vzz is the tensor's principal value of largest size. A coupling is the size of eQVzz/h, for the isotope's tabulated quadrupole moment Q (Stone, IAEA, INDC(NDS)-0833, 2021). A site's number counts its element's sites in the structure's order.", "Spin–orbit coupling is left out, which can move the gradients at and beside I. In our tests it moved some heavy elements' by next to nothing, and Bi's in Bi₂Se₃ by over half.", "The remaining notes are on the crystal's structure and ground state.", "The gap of a halide in r²SCAN is typically 25 to 35% too narrow, by our tests.", "With spin–orbit coupling a gap in r²SCAN is usually too narrow, so it needn't be nearer the real one than the gap without."], "structure": {"cell": {"a": 5.584, "b": 5.847, "c": 7.606, "alpha": 105.58, "beta": 102.52, "gamma": 94.12}, "sites": [["Cs", "2i", 0.2506, 0.7423, 0.4929], ["Rb", "1a", 0, 0, 0], ["I", "1e", 0.5, 0.5, 0], ["F", "2i", 0.1569, 0.5348, 0.862], ["F", "2i", 0.206, 0.1922, 0.3784], ["F", "2i", 0.4411, 0.144, 0.8644]], "relaxed_in": "r²SCAN", "starting_structure": "a calculated one from the Alexandria database"}, "values": {"sites": {"Cs": {"Vzz_1e21_V_per_m2": 9.54, "asymmetry": 0.29, "isotope": "133Cs", "quadrupole_coupling_size_MHz": 0.791, "highest_NQR_line_MHz": 0.168}, "Rb": {"Vzz_1e21_V_per_m2": -9.79, "asymmetry": 0.49, "isotope": "87Rb", "quadrupole_coupling_size_MHz": 31.6, "highest_NQR_line_MHz": 16.4}, "I": {"Vzz_1e21_V_per_m2": -215, "asymmetry": 0.0, "Vzz_axis": "at 90° to its shortest bond (to F)", "isotope": "127I", "quadrupole_coupling_size_MHz": 3570, "highest_NQR_line_MHz": 1071}, "F1": {"Vzz_1e21_V_per_m2": 14.8, "asymmetry": 0.32}, "F2": {"Vzz_1e21_V_per_m2": -0.42, "asymmetry": 0.53}, "F3": {"Vzz_1e21_V_per_m2": 14.9, "asymmetry": 0.31}}}, "ground_state": {"method": "r²SCAN", "program": "dft", "energy_above_hull_meV_per_atom": 44, "magnetic_order": "none"}, "notes_on_the_results": {"notes": ["By Löwdin's projections, I's p orbital along the axis of Vzz holds 1.94 electrons, and the two across it 0.68 each on average. These counts move charge from anions to cations, so they compare only between sites with like neighbours, and to about 0.03 electron. In our tests such counts followed large changes of a gradient, but not always those of about 10%."]}, "run_times": {"this_property": ["r²SCAN single point with electric field gradients (10 atoms, 200 k-points): 14 s on 16 vCPUs (Intel Xeon).", "r²SCAN single point (10 atoms, 200 k-points): 22 s on 16 vCPUs (Intel Xeon).", "Together these used 9.6 vCPU-minutes."]}}